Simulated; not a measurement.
{"material": "amorphous As₁₈S₈₂", "family": "selector and phase-change alloys", "design": {"base": "S", "second": "As", "second_percent": 18, "third": null, "third_percent": 0, "fourth": null, "fourth_percent": 0}, "nominal_atomic_percent": {"As": 18.0, "S": 82.0}, "method": "One cell of this glass, which learned potentials quenched from the melt and DFT then relaxed. One cell's values scatter about the glass's. The melts were cooled under a load, which was chosen to bring six trial glasses near their measured densities. So fast a quench leaves more disorder than a real glass has, and the composition may really crystallise or unmix. VASP then calculated the cells in r²SCAN+rVV10 at one k-point, without spin. A cell counts as relaxed if no force is over 0.15 eV/Å. A learned potential proposes how the ions follow a strain or a field, and directions in which it slides are pinned. That can leave one cell's modulus a fifth too high. The moduli are Voigt's averages, an upper bound. Neighbours are counted within 0.4 Å of the sum of their covalent radii but not across four-membered rings, and their means are over the atoms. The mean bond length averages each kind of bond's median. The formation energy is from the elements' crystals and molecules, whose runs had their own cutoff and k-meshes, with no correction. The electrons' responses are plain r²SCAN's. The spectrum is of independent electrons on a finer mesh, with the empty bands raised by HSE06's shift. Tauc's line is fitted where α is 100,000 to 400,000 per cm. The index is at 1550 nm, from that spectrum alone. The index leaves out the defects' absorption, below the Tauc gap or under 0.25 eV in r²SCAN. A nearly gapless cell's index can be a fifth from the others'.", "check_against_measurements": {"summary": "Against measurements on chalcogenide films and glasses, this method's mean error, and its root-mean-square error in a change, were: density 3% low and 4% (32 cases, and 1 with no value); Young's modulus 14% low and 20% (32 cases); index 7% high and 11% (18 cases); dielectric constant κ 4% high and 24% (8 cases, and 2 with no value); Tauc gap 22% low and 29% (27 cases). Over amorphous materials of all sorts, they were 1% high and 2% for 50 bond lengths, and 1% high and 13% for 53 coordination numbers. Between like materials the Tauc gap did no better than predicting no change. There were too few cases to judge dielectric constant κ. No formation energy or thermal conductivity was compared.", "properties": {"density": {"bar": "met", "least_change_taken_as_resolved": "10%"}, "Young's modulus": {"bar": "missed, with an error in a change of 20%, against a bar of 13% and 44% for predicting no change", "least_change_taken_as_resolved": "22%"}, "refractive index": {"bar": "missed, with an error in a change of 11%, against a bar of 3.5% and 22% for predicting no change", "least_change_taken_as_resolved": "13%"}, "mean bond length": {"bar": "missed, with an error in a change of 2.7% among films, against a bar of 2% and 22% for predicting no change", "least_change_taken_as_resolved": "4%"}, "mean coordination number": {"bar": "missed, with an error in a change of 13% (15% among films), against a bar of 10% and 69% for predicting no change", "least_change_taken_as_resolved": "17%"}}, "failed": {"Tauc gap, between like materials": "an error in a change of 29%, against a bar of 9% and 24% for predicting no change"}}, "atoms_in_the_cell": {"As": 18, "S": 82}, "density_g_per_cm3": 2.497, "youngs_modulus_gpa": 12.204, "mean_coordination": 2.18, "mean_bond_length_angstrom": 2.165, "formation_energy_ev_per_atom": 0.01, "static_dielectric_constant": 5.747, "refractive_index": 2.227, "tauc_gap_ev": 2.296, "bulk_modulus_gpa": 9.874, "shear_modulus_gpa": 4.716, "electronic_dielectric_constant": 4.992, "hse06_gap_between_levels_at_gamma_ev": 2.519, "failures": [], "structure_from_the_learned_potential": {"cubic_cell_side_angstrom": 13.8, "positions_angstrom": {"As": [[3.581, 6.413, 9.224], [8.627, 0.736, 11.898], [5.776, 0.457, 10.874], [1.285, 2.55, 11.957], [3.604, 0.28, 3.888], [8.876, 10.191, 13.111], [10.844, 11.92, 8.745], [13.456, 4.429, 9.652], [4.241, 4.303, 13.076], [2.511, 8.603, 6.753], [9.159, 5.233, 6.241], [3.105, 12.58, 0.778], [5.406, 3.524, 9.911], [12.513, 4.903, 12.904], [5.799, 9.02, 5.327], [0.533, 0.971, 2.613], [6.199, 2.555, 6.664], [11.424, 10.374, 3.873]], "S": [[6.971, 10.886, 6.033], [4.796, 10.748, 11.222], [0.883, 12.505, 0.133], [11.113, 13.609, 2.156], [0.771, 4.141, 13.5], [0.696, 9.273, 2.175], [7.739, 10.062, 9.209], [5.603, 0.385, 6.758], [12.785, 0.696, 9.65], [11.801, 0.171, 11.36], [0.868, 6.194, 5.07], [8.857, 2.75, 10.727], [13.654, 6.585, 8.902], [1.903, 12.299, 6.389], [0.19, 13.386, 6.691], [9.656, 5.703, 8.412], [9.881, 9.037, 11.353], [11.463, 11.969, 10.976], [7.551, 8.066, 8.876], [5.157, 10.323, 13.203], [1.421, 8.752, 10.971], [9.477, 3.493, 13.788], [11.979, 7.887, 0.527], [9.725, 13.293, 3.663], [3.848, 0.676, 7.907], [12.143, 5.936, 1.099], [9.611, 7.037, 11.844], [7.71, 13.239, 10.274], [10.362, 12.843, 0.45], [11.397, 2.913, 13.308], [10.751, 10.78, 0.446], [13.488, 3.086, 2.82], [1.783, 3.827, 10.098], [13.142, 9.776, 5.253], [6.125, 9.406, 3.077], [2.651, 6.409, 6.034], [8.057, 2.178, 5.385], [4.115, 12.658, 11.187], [0.498, 1.383, 5.716], [4.764, 3.279, 5.052], [13.457, 7.784, 10.551], [10.807, 12.223, 5.042], [3.042, 12.63, 8.072], [3.408, 2.202, 12.621], [12.42, 9.339, 7.111], [6.369, 11.001, 7.971], [9.081, 2.762, 1.867], [5.385, 3.62, 1.166], [4.173, 8.365, 8.237], [7.813, 7.174, 12.793], [3.707, 9.865, 5.328], [6.153, 5.421, 1.715], [1.359, 6.125, 3.064], [4.997, 6.037, 3.318], [2.193, 7.909, 2.579], [5.756, 5.15, 4.956], [11.775, 2.748, 3.957], [5.812, 0.382, 3.071], [6.162, 4.208, 11.892], [2.491, 7.486, 12.217], [11.259, 0.323, 8.325], [13.206, 3.854, 7.455], [9.52, 7.714, 8.159], [8.393, 8.352, 0.566], [10.244, 3.85, 3.155], [10.229, 7.247, 3.88], [6.228, 12.592, 1.874], [7.281, 11.069, 2.802], [1.165, 2.874, 6.928], [2.65, 1.741, 2.415], [6.606, 0.797, 12.937], [12.838, 10.834, 8.434], [3.318, 10.348, 0.295], [2.848, 12.18, 2.999], [5.524, 5.418, 8.639], [9.565, 2.986, 6.503], [11.094, 6.155, 5.378], [0.019, 8.76, 0.295], [4.288, 7.184, 11.28], [9.715, 9.082, 4.635], [0.177, 0.611, 0.37], [7.532, 2.807, 9.216]]}}, "structure_relaxed_by_dft": {"cubic_cell_side_angstrom": 13.831, "positions_angstrom": {"As": [[3.608, 6.451, 9.231], [8.526, 0.597, 11.851], [5.622, 0.499, 10.91], [1.294, 2.609, 11.964], [3.639, 0.294, 3.924], [8.987, 10.254, 13.115], [10.94, 11.927, 8.936], [13.596, 4.48, 9.675], [4.312, 4.278, 13.132], [2.431, 8.538, 6.713], [9.18, 5.23, 6.306], [3.091, 12.578, 0.787], [5.408, 3.567, 9.849], [12.502, 4.891, 13.048], [5.739, 9.084, 5.282], [0.546, 1.011, 2.63], [6.228, 2.574, 6.64], [11.378, 10.353, 3.963]], "S": [[6.833, 10.987, 5.986], [4.793, 10.807, 11.233], [0.832, 12.475, 0.314], [11.251, 13.622, 2.179], [0.806, 4.207, 13.51], [0.783, 9.204, 2.183], [7.699, 10.071, 9.165], [5.595, 0.425, 6.748], [12.707, 0.889, 9.707], [11.85, 0.254, 11.439], [0.851, 6.188, 4.976], [8.786, 2.711, 10.795], [13.766, 6.65, 8.953], [1.851, 12.364, 6.389], [0.157, 13.448, 6.747], [9.765, 5.736, 8.461], [9.967, 9.07, 11.387], [11.825, 12.069, 11.074], [7.555, 8.06, 9.006], [5.169, 10.413, 13.217], [1.418, 8.832, 11.02], [9.578, 3.192, 13.772], [12.008, 7.903, 0.578], [9.825, 13.319, 3.678], [3.828, 0.713, 7.894], [12.2, 5.965, 1.196], [9.7, 7.09, 11.911], [7.505, 13.285, 10.183], [10.487, 12.86, 0.489], [11.581, 2.826, 13.532], [10.764, 10.784, 0.586], [13.498, 3.119, 2.805], [1.88, 3.829, 10.088], [13.069, 9.671, 5.333], [6.124, 9.451, 3.046], [2.589, 6.341, 6.039], [8.096, 2.197, 5.364], [4.028, 12.683, 11.157], [0.387, 1.399, 5.733], [4.771, 3.33, 5.047], [13.524, 7.814, 10.632], [10.848, 12.258, 5.092], [3.041, 12.694, 8.048], [3.403, 2.22, 12.686], [12.335, 9.319, 7.205], [6.27, 10.958, 7.938], [9.134, 2.598, 1.884], [5.558, 3.574, 1.105], [4.127, 8.391, 8.181], [7.861, 7.208, 12.79], [3.594, 9.829, 5.275], [6.302, 5.365, 1.72], [1.434, 6.042, 3.011], [5.066, 6.024, 3.251], [2.274, 7.815, 2.468], [5.704, 5.22, 4.976], [11.797, 2.803, 3.947], [5.848, 0.39, 3.099], [6.168, 4.239, 11.831], [2.548, 7.52, 12.191], [11.19, 0.303, 8.429], [13.372, 4.046, 7.407], [9.519, 7.719, 8.21], [8.355, 8.432, 0.517], [10.234, 3.82, 3.085], [10.095, 7.277, 3.883], [6.259, 12.655, 1.876], [7.287, 11.119, 2.826], [1.169, 2.946, 6.817], [2.658, 1.797, 2.476], [6.547, 0.752, 12.967], [12.888, 10.826, 8.472], [3.343, 10.356, 0.295], [2.921, 12.217, 3.038], [5.537, 5.456, 8.57], [9.604, 2.983, 6.495], [11.04, 6.168, 5.335], [0.013, 8.767, 0.324], [4.339, 7.281, 11.255], [9.629, 9.095, 4.698], [0.264, 0.6, 0.378], [7.583, 2.839, 9.203]]}}, "run_times": ["melt and quench on a learned NEP in LAMMPS, and an anneal on PET-MAD-S 1.6, 6 runs (100 atoms): 1,095 to 1,455 s each on 4 vCPUs (AMD EPYC).", "r²SCAN+rVV10 relaxation in VASP, 6 runs (100 atoms): 422 to 1,596 s each on 16 vCPUs (AMD EPYC, Intel Xeon).", "r²SCAN response to a field in VASP, with no result: 66 s on 16 vCPUs (Intel Xeon).", "r²SCAN+rVV10 elastic constants in VASP, 6 runs (100 atoms): 971 to 1,699 s each on 16 vCPUs (AMD EPYC, Intel Xeon).", "HSE06 levels in VASP, 4 runs (100 atoms): 150 to 1,166 s each on 16 vCPUs (AMD EPYC, Intel Xeon).", "r²SCAN optical spectrum in VASP, 4 runs (100 atoms): 432 to 711 s each on 16 vCPUs (AMD EPYC).", "r²SCAN response to a field in VASP, 3 runs (100 atoms): 1,943 to 4,174 s each on 16 vCPUs (AMD EPYC, Intel Xeon).", "r²SCAN+rVV10 force constants in VASP, 2 runs (100 atoms): 482 to 685 s each on 16 vCPUs (AMD EPYC, Intel Xeon)."]}